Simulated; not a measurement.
{"subject": "Diffusion of Mg along the Σ13 (510)[001] symmetric tilt boundary of Mo (bcc)", "series": ["Solutes and the host's own atoms diffusing along the Σ13 (510)[001] symmetric tilt boundary of Mo (bcc), in which the moving element changes", "Diffusion of Mg along grain boundaries of Mo (bcc), in which the boundary changes", "Diffusion of Mg along the Σ13 (510)[001] symmetric tilt boundary of metals, in which the host changes"], "method": "Plane-wave PAW r²SCAN, at a cutoff of 450 eV, with no spin–orbit coupling, zero-point energy, tunnelling or entropy. The periodic cell has 126 sites and one defect, 9.3 Å from its images. Its size is fixed, as are the atoms at its second boundary, 13.2 Å away. The perfect crystal's cell has 128 sites, and meshes that are about as dense. A learned potential proposed the defect's forms and the hops between them, some of several atoms at once, within about 4.5 Å of the boundary. An optimiser of ours then relaxed on r²SCAN's forces the forms that might be lowest, and the forms and saddles of the lowest routes, aiming at 0.03 eV/Å, on 6 k-points and with a Gaussian smearing of 0.25 eV. Those runs had no spin. It passed by those of the host's hops that the potential, corrected by the case's DFT results, put about 0.3 eV or more under their route's top. Hops in which atoms pass from site to site in a ring round the cell were left out. Each relaxed hop was traced from end to end, in steps that move no atom by more than about 1 Å, so a short one may have no points but its ends and its top. No frequencies were calculated. Each energy is a single point on 30 k-points, with a search for lower electronic states, extrapolated from a smearing of 0.15 eV. There the program solves a few k-points and interpolates to the rest, and the search's trials take a coarser mesh. The other methods are such single points on r²SCAN's deciding structures, on 30 k-points, scaled to their own volume of Mo: PBEsol (300 eV, lengths × 0.9932) and RPBE (300 eV, lengths × 1.008). Lengths, charges and moments are r²SCAN's. A route is a chain of hops that carries Mg on without end, at least partly along the named direction, and its migration barrier is its highest point over that defect's lowest form. A guest and its vacancy or extra atom travel together, within about half the cell's width, so routes on which they part are left out. Each activation energy counts from the lowest state in its own cell, so where the boundary binds the mover it can have a higher one than the crystal and still carry more. An activation energy adds the cost of forming that defect from the lowest state of Mg in the same cell, with the host's atoms taken from or given to the perfect crystal.", "known_errors": "In random cases without a gap, a second search, twice as hard and on another potential, changed the easiest direction's value by 0.03 eV on average (2% of the mean value), and by over 0.1 eV in 4 of 32, and the other direction's by 0.02 eV on average (1% of the mean value), and by over 0.1 eV in 3 of 32. In tests, mostly of metals' grain boundaries, a new search in a cell of about twice the area changed the easiest direction's value by 0.15 eV on average (8% of the mean value), and by over 0.1 eV in 7 of 12, and the other direction's by 0.13 eV on average (6% of the mean value), and by over 0.1 eV in 3 of 11. One ordered boundary or interface at 0 K isn't a real one, which is more disordered and has many routes.", "lab_check": "This sort missed its lab check, of activation energies in metals. Differences between guests in one metal were off by 0.41 eV, or 148% of their measured size. Differences between metals' self-diffusion were off by 0.50 eV, or 54% of their measured size. Most guests' measurements are of the triple product, which includes segregation, and were compared with the route's top over the guest in the perfect crystal. The median of three of our higher-energy boundaries stood for a polycrystal. Each was taken in its easiest direction, though a real polycrystal needs the harder ones too.", "clean_boundary": {"method": "r²SCAN", "crystal": "bcc", "sigma": 13, "disorientation_deg": 22.62, "energy_J_m2": 1.951, "excess_volume_A": 0.21, "work_of_separation_J_m2": 4.9, "roomiest_hole_radius_A": 2.31, "roomiest_hole_radius_in_the_bulk_A": 1.76, "repeat_in_coincidence_cells": 1, "found_by": "A search of 3,068 trials on interatomic potentials, ranked by the learned PET-MAD, varied the grains' slide, the boundary's number of atoms and its repeat, at the crystal's composition. r²SCAN relaxed the lowest candidates, and this is the lowest of those that ended soundly, or the simplest that ties with it."}, "doubts": ["Some of these results are doubtful; see the notes after them."], "in_the_perfect_crystal": [{"defect": "Mg on a site", "searched": {"PET-MAD": {"starts": 5, "forms": 1}, "r²SCAN": {"forms": 1}}, "forms": [{"form": "A", "Mg": {"neighbours_A": {"Mo": [2.78, 2.78, 2.78, 2.78, 2.78, 2.78, 2.78, 2.78, 3.12, 3.12, 3.12, 3.12, 3.12, 3.12]}, "next_atom_beyond_those_A": 4.46, "Voronoi_volume_A3": 16.1, "from_the_nearest_Mo_site_A": 0.0, "Bader_charge_e": 1.56}, "over_the_lowest_form_eV": {"r²SCAN": 0.0}}], "lowest_form_over_the_lowest_state_of_Mg_here_eV": {"r²SCAN": 0.0, "PBEsol": 0.0, "RPBE": 0.0}}, {"defect": "Mg in place of Mo, with one Mo vacancy", "searched": {"PET-MAD": {"starts": 25, "forms": 6, "paths": 12}, "r²SCAN": {"forms": 2, "paths": 2}}, "forms": [{"form": "A", "Mg": {"neighbours_A": {"Mo": [2.75, 2.75, 2.75, 2.82, 2.82, 2.82, 2.93, 3.03, 3.03, 3.03, 3.22, 3.22, 3.22]}, "next_atom_beyond_those_A": 4.27, "Voronoi_volume_A3": 18.2, "from_the_nearest_Mo_site_A": 0.19, "Bader_charge_e": 1.55}, "emptiest_Mo_site_before_it_was_emptied": {"neighbours_A": {"Mo": [2.73, 2.73, 2.73, 2.73, 2.73, 2.73, 2.73, 2.73, 3.15, 3.15, 3.15, 3.15, 3.15, 3.15]}, "next_atom_beyond_those_A": 4.46, "Voronoi_volume_A3": 15.6}, "nearest_atom_to_that_site_now_A": 2.54, "Mg_to_that_A": 2.54, "over_the_lowest_form_eV": {"r²SCAN": 0.0}}, {"form": "B", "Mg": {"neighbours_A": {"Mo": [2.78, 2.78, 2.78, 2.78, 2.78, 2.78, 2.78, 2.78, 3.11, 3.11, 3.11, 3.12, 3.13, 3.13]}, "next_atom_beyond_those_A": 4.45, "Voronoi_volume_A3": 16.2, "from_the_nearest_Mo_site_A": 0.01, "Bader_charge_e": 1.56}, "emptiest_Mo_site_before_it_was_emptied": {"neighbours_A": {"Mo": [2.73, 2.73, 2.73, 2.73, 2.73, 2.73, 2.73, 2.73, 3.15, 3.15, 3.15, 3.15, 3.15, 3.15]}, "next_atom_beyond_those_A": 4.46, "Voronoi_volume_A3": 15.6}, "nearest_atom_to_that_site_now_A": 2.68, "Mg_to_that_A": 4.45, "over_the_lowest_form_eV": {"r²SCAN": 0.2}}], "lowest_form_over_the_lowest_state_of_Mg_here_eV": {"r²SCAN": 2.92, "PBEsol": 2.84, "RPBE": 2.62}, "main_hops": [{"hop": 1, "between_forms": ["A", "A"], "atoms_that_move_A": [["Mg", 2.35]], "Mg_at_the_top": {"neighbours_A": {"Mo": [2.71, 2.71, 2.71, 2.71, 2.71, 2.71]}, "next_atom_beyond_those_A": 3.38, "Voronoi_volume_A3": 19.9, "Bader_charge_e": 1.54}, "top_over_its_two_ends_eV": {"r²SCAN": [0.64, 0.64]}, "top_over_the_lowest_form_eV": {"r²SCAN": 0.64}}, {"hop": 2, "between_forms": ["A", "B"], "atoms_that_move_A": [["Mo", 2.66]], "Mo_at_the_top": {"neighbours_A": {"Mo": [2.65, 2.66, 2.66, 2.69, 2.69, 2.7]}, "next_atom_beyond_those_A": 3.14, "Voronoi_volume_A3": 19.2, "Bader_charge_e": 0.04}, "top_over_its_two_ends_eV": {"r²SCAN": [1.4, 1.2]}, "top_over_the_lowest_form_eV": {"r²SCAN": 1.4}}], "lowest_route_in_any_direction": {"hops_in_a_repeat": 7, "repeat_A": 2.74, "highest_hop": 2, "migration_barrier_eV": {"r²SCAN": 1.4, "PBEsol": 1.31, "RPBE": 1.24}}}, {"defect": "Mg as an interstitial, or on a site beside an interstitial Mo atom", "not_calculated": "The learned potential put this defect's forms, and any routes that it found, over 1 eV above another's."}], "at_the_boundary": [{"defect": "Mg on a site", "searched": {"PET-MAD": {"starts": 24, "forms": 8}, "r²SCAN": {"forms": 1}}, "forms": [{"form": "A", "Mg": {"height_A": 0.0, "neighbours_A": {"Mo": [2.98, 2.99, 2.99, 2.99, 2.99, 2.99, 3.0, 3.0, 3.13, 3.14, 3.21, 3.21, 3.23, 3.55, 3.55]}, "next_atom_beyond_those_A": 4.46, "Voronoi_volume_A3": 19.9, "from_the_nearest_Mo_site_A": 0.12, "Bader_charge_e": 1.56}, "over_the_lowest_form_eV": {"r²SCAN": 0.0}}], "lowest_form_over_the_lowest_state_of_Mg_here_eV": {"r²SCAN": 0.0, "PBEsol": 0.0, "RPBE": 0.0}}, {"defect": "Mg in place of Mo, with one Mo vacancy", "searched": {"PET-MAD": {"starts": 168, "forms": 148, "paths": 319}, "r²SCAN": {"forms": 28, "paths": 18, "further_tops_looked_at": 9}}, "forms": [{"form": "A", "Mg": {"height_A": 0.0, "neighbours_A": {"Mo": [2.81, 2.81, 2.84, 3.03, 3.03, 3.04, 3.04]}, "next_atom_beyond_those_A": 3.38, "Voronoi_volume_A3": 21.6, "from_the_nearest_Mo_site_A": 1.31, "Bader_charge_e": 1.54}, "emptiest_Mo_site_before_it_was_emptied": {"height_A": 1.27, "neighbours_A": {"Mo": [2.54, 2.6, 2.6, 2.67, 2.67, 2.73, 2.73, 2.96, 3.15, 3.15, 3.22, 3.3]}, "next_atom_beyond_those_A": 4.05, "Voronoi_volume_A3": 16.1}, "nearest_atom_to_that_site_now_A": 1.32, "Mg_to_that_A": 1.32, "over_the_lowest_form_eV": {"r²SCAN": 0.0}}, {"form": "B", "Mg": {"height_A": 1.15, "neighbours_A": {"Mo": [2.61, 2.64, 2.67, 2.75, 2.77, 2.78, 2.8, 2.95, 3.13, 3.14, 3.18, 3.23, 3.28]}, "next_atom_beyond_those_A": 4.04, "Voronoi_volume_A3": 16.6, "from_the_nearest_Mo_site_A": 0.2, "Bader_charge_e": 1.54}, "emptiest_Mo_site_before_it_was_emptied": {"height_A": 1.27, "neighbours_A": {"Mo": [2.54, 2.6, 2.6, 2.67, 2.67, 2.73, 2.73, 2.96, 3.15, 3.15, 3.22, 3.3]}, "next_atom_beyond_those_A": 4.05, "Voronoi_volume_A3": 16.1}, "nearest_atom_to_that_site_now_A": 2.07, "Mg_to_that_A": 3.94, "host_atoms_well_off_their_sites": 1, "over_the_lowest_form_eV": {"r²SCAN": 1.14}}, {"form": "C", "Mg": {"height_A": 1.52, "neighbours_A": {"Mo": [2.76, 2.77, 2.77, 2.77, 2.97, 2.97, 3.01, 3.01, 3.12, 3.13, 3.13, 3.29, 3.45]}, "next_atom_beyond_those_A": 4.24, "Voronoi_volume_A3": 18.9, "from_the_nearest_Mo_site_A": 0.23, "Bader_charge_e": 1.53}, "emptiest_Mo_site_before_it_was_emptied": {"height_A": 2.19, "neighbours_A": {"Mo": [2.6, 2.6, 2.69, 2.69, 2.84, 2.84, 2.95, 2.95, 3.04, 3.15, 3.15, 3.19, 3.26]}, "next_atom_beyond_those_A": 4.23, "Voronoi_volume_A3": 16.5}, "nearest_atom_to_that_site_now_A": 2.27, "Mg_to_that_A": 2.84, "over_the_lowest_form_eV": {"r²SCAN": 1.98}}, {"form": "D", "Mg": {"height_A": 1.58, "neighbours_A": {"Mo": [2.72, 2.72, 2.76, 2.76, 2.91, 2.92, 2.93, 2.93, 2.93, 3.13, 3.13, 3.15, 3.24, 3.3]}, "next_atom_beyond_those_A": 4.28, "Voronoi_volume_A3": 16.9, "from_the_nearest_Mo_site_A": 0.12, "Bader_charge_e": 1.56}, "emptiest_Mo_site_before_it_was_emptied": {"height_A": 3.46, "neighbours_A": {"Mo": [2.69, 2.69, 2.71, 2.71, 2.74, 2.74, 2.75, 2.75]}, "next_atom_beyond_those_A": 3.12, "Voronoi_volume_A3": 15.7}, "nearest_atom_to_that_site_now_A": 2.63, "Mg_to_that_A": 5.2, "over_the_lowest_form_eV": {"r²SCAN": 2.49}}, {"form": "E", "Mg": {"height_A": 2.02, "neighbours_A": {"Mo": [2.74, 2.74, 2.79, 2.82, 2.95, 3.01, 3.05, 3.08, 3.11, 3.12, 3.31, 3.46]}, "next_atom_beyond_those_A": 4.13, "Voronoi_volume_A3": 19.8, "from_the_nearest_Mo_site_A": 0.3, "Bader_charge_e": 1.49}, "emptiest_Mo_site_before_it_was_emptied": {"height_A": 1.61, "neighbours_A": {"Mo": [2.63, 2.63, 2.71, 2.71, 2.81, 2.81, 2.87, 2.87, 3.04, 3.15, 3.15, 3.2, 3.21, 3.22]}, "next_atom_beyond_those_A": 4.3, "Voronoi_volume_A3": 16.0}, "nearest_atom_to_that_site_now_A": 2.47, "Mg_to_that_A": 2.8, "over_the_lowest_form_eV": {"r²SCAN": 2.49}}, {"form": "F", "Mg": {"height_A": 1.57, "neighbours_A": {"Mo": [2.7, 2.7, 2.74, 2.74, 2.88, 2.93, 2.95, 2.97, 3.06, 3.13, 3.13, 3.26, 3.3]}, "next_atom_beyond_those_A": 4.2, "Voronoi_volume_A3": 17.5, "from_the_nearest_Mo_site_A": 0.14, "Bader_charge_e": 1.53}, "emptiest_Mo_site_before_it_was_emptied": {"height_A": 1.61, "neighbours_A": {"Mo": [2.63, 2.63, 2.71, 2.71, 2.81, 2.81, 2.87, 2.87, 3.04, 3.15, 3.15, 3.2, 3.21, 3.22]}, "next_atom_beyond_those_A": 4.3, "Voronoi_volume_A3": 16.0}, "nearest_atom_to_that_site_now_A": 2.52, "Mg_to_that_A": 3.16, "over_the_lowest_form_eV": {"r²SCAN": 2.73}}], "lowest_form_over_the_lowest_state_of_Mg_here_eV": {"r²SCAN": 1.11, "PBEsol": 1.04, "RPBE": 0.98}, "main_hops": [{"hop": 1, "between_forms": ["A", "B"], "atoms_that_move_A": [["Mo", 2.69], ["Mo", 2.05], ["Mg", 1.17]], "Mg_at_the_top": {"height_A": 1.17, "neighbours_A": {"Mo": [2.62, 2.67, 2.68, 2.72, 2.73, 2.77, 2.79, 2.96, 3.1, 3.19, 3.21, 3.25]}, "next_atom_beyond_those_A": 3.86, "Voronoi_volume_A3": 16.8, "Bader_charge_e": 1.52}, "top_over_its_two_ends_eV": {"r²SCAN": [2.12, 0.97]}, "top_over_the_lowest_form_eV": {"r²SCAN": 2.12}}, {"hop": 2, "between_forms": ["C", "E"], "atoms_that_move_A": [["Mg", 2.6]], "Mg_at_the_top": {"height_A": 1.54, "neighbours_A": {"Mo": [2.73, 2.73, 2.73, 2.75]}, "next_atom_beyond_those_A": 3.19, "Voronoi_volume_A3": 22.4, "Bader_charge_e": 1.48}, "top_over_its_two_ends_eV": {"r²SCAN": [0.93, 0.42]}, "top_over_the_lowest_form_eV": {"r²SCAN": 2.91}}, {"hop": 3, "between_forms": ["F", "one that isn't listed"], "atoms_that_move_A": [["Mo", 2.85]], "Mo_at_the_top": {"height_A": 2.29, "neighbours_A": {"Mo": [2.57, 2.6, 2.6, 2.65, 2.75, 3.1, 3.1], "Mg": [2.84]}, "next_atom_beyond_those_A": 3.4, "Voronoi_volume_A3": 19.0, "Bader_charge_e": -0.09}, "top_over_the_lowest_form_eV": {"r²SCAN": 3.71}}, {"hop": 4, "between_forms": ["D", "F"], "atoms_that_move_A": [["Mo", 2.64]], "Mo_at_the_top": {"height_A": 2.61, "neighbours_A": {"Mo": [2.57, 2.58, 2.72, 2.79, 2.81, 2.97, 3.02, 3.22, 3.26, 3.33]}, "next_atom_beyond_those_A": 3.74, "Voronoi_volume_A3": 19.7, "Bader_charge_e": 0.12}, "top_over_its_two_ends_eV": {"r²SCAN": [1.29, 1.05]}, "top_over_the_lowest_form_eV": {"r²SCAN": 3.78}}], "lowest_route_along_[001]": {"hops_in_a_repeat": 12, "repeat_A": {"[001]": 3.15, "[1-50]": 0.0}, "highest_hop": 1, "migration_barrier_eV": {"r²SCAN": 2.12, "PBEsol": 2.19, "RPBE": 2.06}}, "lowest_route_along_[1-50]": {"hops_in_a_repeat": 21, "repeat_A": {"[001]": 1.58, "[1-50]": 8.03}, "highest_hop": 4, "migration_barrier_eV": {"r²SCAN": 3.78, "PBEsol": 3.68, "RPBE": 3.46}}}, {"defect": "Mg as an interstitial, or on a site beside an interstitial Mo atom", "searched": {"PET-MAD": {"starts": 183, "forms": 37, "paths": 1683}, "r²SCAN": {"forms": 11, "paths": 6, "further_tops_looked_at": 24}}, "forms": [{"form": "A", "Mg": {"height_A": 0.01, "neighbours_A": {"Mo": [2.98, 2.98, 3.01, 3.01, 3.05, 3.05, 3.05, 3.06, 3.08, 3.08, 3.16, 3.23, 3.33, 3.58, 3.63]}, "next_atom_beyond_those_A": 4.43, "Voronoi_volume_A3": 20.4, "from_the_nearest_Mo_site_A": 0.16, "Bader_charge_e": 1.55}, "Mo_atom_farthest_off_a_site": {"height_A": 0.22, "neighbours_A": {"Mo": [2.44, 2.53, 2.54, 2.56, 2.57, 2.65, 2.67, 2.71]}, "next_atom_beyond_those_A": 3.23, "Voronoi_volume_A3": 14.6, "from_the_nearest_Mo_site_A": 2.02}, "Mg_to_that_A": 4.94, "host_atoms_well_off_their_sites": 1, "over_the_lowest_form_eV": {"r²SCAN": 0.0}}, {"form": "B", "Mg": {"height_A": 0.05, "neighbours_A": {"Mo": [2.7, 2.85, 2.85, 2.96, 2.99, 3.03, 3.07, 3.07, 3.11, 3.19, 3.31, 3.32, 3.44]}, "next_atom_beyond_those_A": 3.5, "Voronoi_volume_A3": 19.5, "from_the_nearest_Mo_site_A": 0.16, "Bader_charge_e": 1.56}, "Mo_atom_farthest_off_a_site": {"height_A": 0.16, "neighbours_A": {"Mo": [2.43, 2.47, 2.48, 2.52, 2.66, 2.7, 2.72, 3.07], "Mg": [2.7]}, "next_atom_beyond_those_A": 3.54, "Voronoi_volume_A3": 14.4, "from_the_nearest_Mo_site_A": 2.12}, "Mg_to_that_A": 2.7, "host_atoms_well_off_their_sites": 1, "over_the_lowest_form_eV": {"r²SCAN": 0.09}}, {"form": "C", "Mg": {"height_A": 0.0, "neighbours_A": {"Mo": [2.52, 2.52, 2.55, 2.55, 2.75, 2.75, 2.75, 2.76]}, "next_atom_beyond_those_A": 3.42, "Voronoi_volume_A3": 15.5, "from_the_nearest_Mo_site_A": 2.02, "Bader_charge_e": 1.47}, "over_the_lowest_form_eV": {"r²SCAN": 0.15}}, {"form": "D", "Mg": {"height_A": 1.66, "neighbours_A": {"Mo": [2.74, 2.75, 2.76, 2.8, 2.85, 2.85, 2.87, 2.99, 2.99, 3.07, 3.13, 3.2, 3.21, 3.39]}, "next_atom_beyond_those_A": 4.33, "Voronoi_volume_A3": 17.0, "from_the_nearest_Mo_site_A": 0.08, "Bader_charge_e": 1.55}, "Mo_atom_farthest_off_a_site": {"height_A": 0.08, "neighbours_A": {"Mo": [2.45, 2.45, 2.5, 2.51, 2.74, 2.8, 2.82, 2.83]}, "next_atom_beyond_those_A": 3.31, "Voronoi_volume_A3": 15.2, "from_the_nearest_Mo_site_A": 1.97}, "Mg_to_that_A": 4.58, "host_atoms_well_off_their_sites": 1, "over_the_lowest_form_eV": {"r²SCAN": 0.45}}], "lowest_form_over_the_lowest_state_of_Mg_here_eV": {"r²SCAN": 1.72, "PBEsol": 1.71, "RPBE": 1.59}, "main_hops": [{"hop": 1, "between_forms": ["B", "C"], "atoms_that_move_A": [["Mo", 2.11], ["Mg", 1.9]], "Mg_at_the_top": {"height_A": 0.01, "neighbours_A": {"Mo": [2.43, 2.46, 2.62, 2.63]}, "next_atom_beyond_those_A": 2.95, "Voronoi_volume_A3": 17.5, "Bader_charge_e": 1.46}, "top_over_its_two_ends_eV": {"r²SCAN": [0.81, 0.75]}, "top_over_the_lowest_form_eV": {"r²SCAN": 0.9}}, {"hop": 2, "between_forms": ["B", "B"], "atoms_that_move_A": [["Mo", 2.57], ["Mo", 2.57]], "Mo_at_the_top": {"height_A": 0.46, "neighbours_A": {"Mo": [2.41, 2.42, 2.44, 2.51, 2.78, 2.78, 2.95, 2.99], "Mg": [2.75]}, "next_atom_beyond_those_A": 3.17, "Voronoi_volume_A3": 15.1, "Bader_charge_e": -0.38}, "top_over_its_two_ends_eV": {"r²SCAN": [1.33, 1.33]}, "top_over_the_lowest_form_eV": {"r²SCAN": 1.42}}, {"hop": 3, "between_forms": ["B", "D"], "atoms_that_move_A": [["Mg", 2.99], ["Mo", 2.85], ["Mo", 2.51], ["Mo", 2.03]], "Mg_at_the_top": {"height_A": 0.91, "neighbours_A": {"Mo": [2.63, 2.68, 2.74, 2.75, 2.82, 2.83, 2.89]}, "next_atom_beyond_those_A": 3.25, "Voronoi_volume_A3": 20.0, "Bader_charge_e": 1.52}, "top_over_its_two_ends_eV": {"r²SCAN": [3.7, 3.34]}, "top_over_the_lowest_form_eV": {"r²SCAN": 3.79}}], "lowest_route_along_[001]": {"hops_in_a_repeat": 3, "repeat_A": {"[001]": 3.15, "[1-50]": 0.0}, "highest_hop": 2, "migration_barrier_eV": {"r²SCAN": 1.42, "PBEsol": 1.34, "RPBE": 1.32}}, "lowest_route_along_[1-50]": {"hops_in_a_repeat": 5, "repeat_A": {"[001]": 1.58, "[1-50]": 8.03}, "highest_hop": 3, "migration_barrier_eV": {"r²SCAN": 3.79, "PBEsol": 3.78, "RPBE": 3.51}}}], "result": {"in the perfect crystal": {"carried_in_r²SCAN_by": "Mg in place of Mo, with one Mo vacancy", "activation_energy_eV": {"r²SCAN": 4.31, "PBEsol": 4.15, "RPBE": 3.86}}, "along [001]": {"carried_in_r²SCAN_by": "Mg as an interstitial, or on a site beside an interstitial Mo atom", "activation_energy_eV": {"r²SCAN": 3.14, "PBEsol": 3.05, "RPBE": 2.91}}, "along [1-50]": {"carried_in_r²SCAN_by": "Mg in place of Mo, with one Mo vacancy", "activation_energy_eV": {"r²SCAN": 4.89, "PBEsol": 4.72, "RPBE": 4.44}}, "segregation_energy_eV_negative_if_bound": {"r²SCAN": -0.8, "PBEsol": -0.77, "RPBE": -0.79}, "easiest_top_over_the_lowest_state_in_the_perfect_crystal_eV": {"r²SCAN": 2.33, "PBEsol": 2.28, "RPBE": 2.12}, "easiest_direction_less_the_perfect_crystal_eV": {"r²SCAN": -1.18, "PBEsol": -1.1, "RPBE": -0.95}, "agreement": "The methods agree on the sign. In r²SCAN, PBEsol and RPBE the activation energy is lower along the boundary. They span 0.23 eV, or 19% of the largest.", "with_the_segregation_energy_counted": {"about": "That difference plus the segregation energy is the change in the activation energy of the flux of Mg, while it's dilute and in equilibrium with the perfect crystal. A strongly bound one soon fills its sites, and then gains less.", "easiest_direction_less_the_perfect_crystal_eV": {"r²SCAN": -1.98, "PBEsol": -1.87, "RPBE": -1.74}, "agreement": "The methods agree on the sign. In r²SCAN, PBEsol and RPBE that flux has a lower activation energy along the boundary. They span 0.24 eV, or 12% of the largest."}, "log10_rates": {"about": "The common logarithm of (kT/h) exp(−E/kT), per second, with that activation energy as E. The prefactor is assumed, and entropies and correlation are left out, so it may be off by a few powers of ten.", "at_100_C": {"easiest direction": {"r²SCAN": -29.5, "PBEsol": -28.3, "RPBE": -26.4, "spread": 3.1}, "perfect crystal": {"r²SCAN": -45.3, "PBEsol": -43.2, "RPBE": -39.2, "spread": 6.1}}, "at_400_C": {"easiest direction": {"r²SCAN": -10.4, "PBEsol": -9.7, "RPBE": -8.6, "spread": 1.8}, "perfect crystal": {"r²SCAN": -19.1, "PBEsol": -17.9, "RPBE": -15.8, "spread": 3.3}}}}, "structures": {"of": "Mg as an interstitial, or on a site beside an interstitial Mo atom, at the boundary, relaxed in r²SCAN", "cell_A": [[4.7262, 8.0329, 0.0], [-4.7262, 8.0329, 0.0], [0.0, 0.0, 26.3832]], "boundary_at_z_A": 13.19, "symbols": "Mo Mo Mo Mo Mo Mo Mo Mo Mo Mo Mo Mo Mo Mo Mo Mo Mo Mo Mo Mo Mo Mo Mo Mo Mo Mo Mo Mo Mo Mo Mo Mo Mo Mo Mo Mo Mo Mo Mo Mo Mo Mo Mo Mo Mo Mo Mo Mo Mo Mo Mo Mo Mo Mo Mo Mo Mo Mo Mo Mo Mo Mo Mo Mo Mo Mo Mo Mo Mo Mo Mo Mo Mo Mo Mo Mo Mo Mo Mo Mo Mo Mo Mo Mo Mo Mo Mo Mo Mo Mo Mo Mo Mo Mo Mo Mo Mo Mo Mo Mo Mo Mo Mo Mo Mo Mo Mo Mo Mo Mo Mo Mo Mo Mo Mo Mo Mo Mo Mo Mo Mo Mo Mo Mo Mo Mo Mg", "lowest_form_A": [[0.0, 6.82, 0.0], [1.58, 1.94, 0.0], [0.0, 3.78, 1.27], [0.0, 0.58, 1.61], [0.0, 0.58, 24.78], [0.0, 3.78, 25.11], [-1.58, 14.86, 0.0], [0.0, 9.97, 0.0], [-1.58, 11.81, 1.27], [-1.58, 8.61, 1.61], [-1.58, 8.61, 24.78], [-1.58, 11.81, 25.11], [1.58, 14.86, 0.0], [3.15, 9.97, 0.0], [1.58, 11.81, 1.27], [1.58, 8.61, 1.61], [1.58, 8.61, 24.78], [1.58, 11.81, 25.11], [1.58, 5.63, 2.16], [1.58, 2.45, 2.95], [-0.0, 7.39, 3.42], [-0.0, 4.33, 4.13], [-0.0, 1.2, 4.7], [1.57, 6.16, 5.28], [1.57, 3.06, 5.93], [1.57, -0.03, 6.54], [0.0, 4.92, 7.14], [-0.0, 1.81, 7.77], [1.57, 6.77, 8.38], [1.57, 3.65, 8.94], [1.57, 0.56, 9.64], [-0.0, 5.54, 10.16], [-0.01, 2.38, 10.83], [1.57, 7.41, 11.5], [1.56, 4.25, 11.89], [4.67, 4.42, 14.63], [0.01, 6.05, 13.18], [1.58, 4.31, 14.52], [1.58, 7.57, 14.77], [-0.02, 2.47, 15.54], [0.03, 5.67, 16.22], [1.58, 0.67, 16.69], [1.58, 3.73, 17.43], [1.58, 6.86, 18.0], [0.01, 1.9, 18.61], [0.01, 5.0, 19.24], [1.58, 0.04, 19.84], [1.58, 3.13, 20.45], [1.58, 6.21, 21.1], [0.0, 1.25, 21.69], [0.0, 4.37, 22.25], [0.0, 7.42, 22.97], [1.58, 2.47, 23.43], [1.58, 5.64, 24.22], [-0.0, 13.66, 2.16], [-0.0, 10.48, 2.95], [-1.58, 15.43, 3.42], [-1.58, 12.36, 4.13], [-1.58, 9.23, 4.69], [-0.0, 14.19, 5.27], [-0.0, 11.09, 5.93], [-0.0, 8.0, 6.53], [-1.58, 12.95, 7.14], [-1.58, 9.85, 7.77], [-0.0, 14.8, 8.36], [-0.01, 11.69, 8.93], [-0.02, 8.61, 9.63], [-1.58, 13.57, 10.16], [-1.58, 10.42, 10.83], [0.0, 15.41, 11.48], [-0.07, 12.29, 11.85], [-0.14, 9.09, 12.82], [-1.58, 14.09, 13.18], [1.56, 10.88, 13.41], [-0.02, 15.53, 14.84], [-1.54, 10.5, 15.54], [-1.6, 13.7, 16.22], [-0.01, 8.69, 16.76], [-0.02, 11.79, 17.49], [0.0, 14.9, 18.01], [-1.58, 9.93, 18.61], [-1.58, 13.04, 19.24], [-0.0, 8.07, 19.85], [-0.0, 11.16, 20.46], [0.0, 14.24, 21.11], [-1.57, 9.28, 21.69], [-1.57, 12.4, 22.25], [-1.57, 15.46, 22.97], [0.0, 10.5, 23.43], [0.0, 13.67, 24.23], [3.15, 13.66, 2.16], [3.15, 10.48, 2.95], [1.58, 15.43, 3.42], [1.58, 12.36, 4.13], [1.57, 9.23, 4.69], [3.15, 14.19, 5.27], [3.15, 11.09, 5.93], [3.15, 8.0, 6.53], [1.57, 12.96, 7.14], [1.57, 9.84, 7.75], [3.15, 14.8, 8.36], [3.15, 11.69, 8.93], [3.16, 8.61, 9.63], [1.57, 13.54, 10.16], [1.57, 10.4, 10.74], [3.14, 15.41, 11.48], [3.2, 12.29, 11.85], [3.28, 9.1, 12.84], [1.57, 14.1, 13.2], [3.21, 12.44, 14.62], [3.17, 15.53, 14.83], [1.58, 10.51, 15.82], [1.58, 13.69, 16.26], [3.17, 8.69, 16.76], [3.18, 11.79, 17.49], [3.16, 14.9, 18.01], [1.58, 9.93, 18.68], [1.58, 13.04, 19.26], [3.16, 8.07, 19.85], [3.16, 11.16, 20.46], [3.16, 14.24, 21.11], [1.58, 9.27, 21.7], [1.58, 12.41, 22.26], [1.58, 15.46, 22.96], [3.15, 10.5, 23.43], [3.15, 13.67, 24.23], [1.57, 1.37, 13.19]], "top_of_the_easiest_route_A": [[0.0, 6.82, 0.0], [1.58, 1.94, 0.0], [0.0, 3.78, 1.27], [0.0, 0.58, 1.61], [0.0, 0.58, 24.78], [0.0, 3.78, 25.11], [-1.58, 14.86, 0.0], [0.0, 9.97, 0.0], [-1.58, 11.81, 1.27], [-1.58, 8.61, 1.61], [-1.58, 8.61, 24.78], [-1.58, 11.81, 25.11], [1.58, 14.86, 0.0], [3.15, 9.97, 0.0], [1.58, 11.81, 1.27], [1.58, 8.61, 1.61], [1.58, 8.61, 24.78], [1.58, 11.81, 25.11], [1.58, 5.62, 2.17], [1.58, 2.44, 2.97], [0.0, 7.38, 3.42], [0.0, 4.32, 4.15], [0.0, 1.18, 4.7], [1.58, 6.13, 5.3], [1.58, 3.05, 5.98], [1.58, -0.05, 6.53], [0.01, 4.88, 7.19], [0.0, 1.78, 7.75], [1.58, 6.72, 8.44], [1.58, 3.62, 9.07], [1.58, 0.51, 9.6], [0.01, 5.47, 10.27], [-0.1, 2.23, 10.74], [1.58, 7.47, 11.57], [0.36, 3.51, 12.73], [2.79, 3.51, 12.73], [-0.02, 6.23, 13.17], [1.58, 4.57, 14.65], [1.58, 7.6, 14.82], [-0.01, 2.52, 15.53], [-0.02, 5.72, 16.24], [1.58, 0.71, 16.7], [1.58, 3.76, 17.44], [1.58, 6.91, 18.0], [0.0, 1.92, 18.6], [0.0, 5.02, 19.23], [1.58, 0.06, 19.83], [1.58, 3.14, 20.44], [1.58, 6.23, 21.1], [0.0, 1.26, 21.68], [0.0, 4.38, 22.24], [0.0, 7.43, 22.96], [1.58, 2.48, 23.43], [1.58, 5.64, 24.21], [-0.0, 13.65, 2.17], [-0.0, 10.47, 2.96], [-1.58, 15.42, 3.42], [-1.58, 12.35, 4.15], [-1.58, 9.22, 4.7], [-0.0, 14.17, 5.29], [0.0, 11.08, 5.95], [0.0, 7.97, 6.54], [-1.59, 12.92, 7.19], [-1.58, 9.82, 7.75], [-0.02, 14.76, 8.38], [0.0, 11.66, 8.97], [0.02, 8.55, 9.61], [-1.59, 13.51, 10.27], [-1.48, 10.26, 10.74], [-0.02, 15.43, 11.47], [0.19, 12.3, 11.85], [-0.04, 9.38, 13.39], [-1.56, 14.26, 13.17], [0.01, 12.45, 14.5], [-0.03, 15.56, 14.89], [-1.56, 10.56, 15.52], [-1.55, 13.75, 16.24], [0.0, 8.76, 16.71], [0.0, 11.8, 17.41], [0.01, 14.92, 18.0], [-1.57, 9.95, 18.6], [-1.57, 13.05, 19.23], [0.0, 8.1, 19.84], [0.0, 11.17, 20.43], [0.0, 14.26, 21.09], [-1.57, 9.3, 21.68], [-1.57, 12.42, 22.24], [-1.57, 15.47, 22.96], [0.0, 10.51, 23.42], [0.0, 13.67, 24.21], [3.15, 13.65, 2.17], [3.15, 10.47, 2.96], [1.58, 15.42, 3.42], [1.58, 12.35, 4.14], [1.58, 9.22, 4.7], [3.15, 14.17, 5.29], [3.15, 11.07, 5.95], [3.15, 7.97, 6.54], [1.58, 12.93, 7.15], [1.58, 9.82, 7.78], [3.17, 14.76, 8.38], [3.15, 11.66, 8.97], [3.13, 8.55, 9.61], [1.58, 13.58, 10.12], [1.57, 10.3, 10.85], [3.18, 15.43, 11.47], [2.95, 12.29, 11.86], [3.19, 9.38, 13.4], [1.58, 14.25, 13.2], [3.15, 12.45, 14.5], [3.18, 15.56, 14.89], [1.58, 10.57, 15.43], [1.58, 13.69, 16.23], [3.15, 8.76, 16.7], [3.15, 11.8, 17.41], [3.14, 14.92, 18.0], [1.58, 9.96, 18.57], [1.58, 13.05, 19.23], [3.15, 8.1, 19.84], [3.15, 11.17, 20.43], [3.15, 14.26, 21.09], [1.58, 9.3, 21.67], [1.58, 12.42, 22.24], [1.58, 15.46, 22.95], [3.15, 10.51, 23.42], [3.15, 13.67, 24.21], [1.58, 1.09, 13.2]]}, "notes_on_the_results": {"doubts": ["For Mg as an interstitial, or on a site beside an interstitial Mo atom, at the boundary: its highest hop along [1-50] moves 4 atoms at once, by 10.4 Å in all, in a cell only 9.3 Å wide, so its barrier may depend on that width."]}, "run_times": ["search for forms and paths on the learned potential PET-MAD, 34 runs (125 to 129 atoms): 1 to 3,639 s each on 8 vCPUs (AMD EPYC, AMD EPYC 9755, Intel Xeon).", "search for forms and paths on the learned potential PET-MAD, 2 runs (125 to 127 atoms): 1,620 to 7,136 s each on 16 vCPUs (AMD EPYC 9755).", "force constants on the learned potential PET-MAD, from which DFT's optimiser starts, 25 runs (125 to 127 atoms): 31 to 268 s each on 8 vCPUs (AMD EPYC 9755).", "r²SCAN relaxations of forms, paths and saddles in the DFT code, 31 runs (125 to 127 atoms): 12 to 195 s each on one H100.", "r²SCAN single point, with a search for lower electronic states, in the DFT code, 23 runs (125 to 128 atoms): 32 to 61 s each on one H100.", "PBEsol stresses of the perfect crystal, for its lattice, in the DFT code (1 atoms): 5 s on 16 vCPUs (AMD EPYC).", "PBEsol single point, with a search for lower electronic states, in the DFT code, 10 runs (125 to 128 atoms): 21 to 33 s each on one H100.", "RPBE stresses of the perfect crystal, for its lattice, in the DFT code (1 atoms): 4 s on 16 vCPUs (AMD EPYC).", "RPBE single point, with a search for lower electronic states, in the DFT code, 10 runs (125 to 128 atoms): 19 to 35 s each on one H100.", "r²SCAN single point, with a search for lower electronic states, in the DFT code (126 atoms): 46 s on one H200.", "PBEsol single point, with a search for lower electronic states, in the DFT code (126 atoms): 20 s on one H200.", "RPBE single point, with a search for lower electronic states, in the DFT code (126 atoms): 19 s on one H200.", "r²SCAN relaxations of forms, paths and saddles in the DFT code, 5 runs (127 to 128 atoms): 361 to 1,379 s each on 8 vCPUs (AMD EPYC 9755).", "r²SCAN single point, with a search for lower electronic states, in the DFT code (128 atoms): 265 s on 16 vCPUs (AMD EPYC).", "PBEsol single point, with a search for lower electronic states, in the DFT code (128 atoms): 143 s on 16 vCPUs (AMD EPYC).", "RPBE single point, with a search for lower electronic states, in the DFT code (128 atoms): 108 s on 16 vCPUs (AMD EPYC)."]}